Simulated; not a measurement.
{"formula": "C8H18N2O4", "space_group": "C2/m", "property": "band gap", "method": {"name": "HSE06, without phonons or spin–orbit coupling, but for the values that name the coupling", "program": "dft", "known_error": "In our tests on crystals of molecules or rare-gas atoms, HSE06's gap was 2 to 4.6 eV narrower than our G₀W₀'s and 3.8 narrower than one measured band gap, though 0.3 above one edge of absorption."}, "notes": ["HSE06's band edges were sought on its k-mesh, at points where the ground state's bands lie at or near their edges, and where its own levels pointed to a narrower gap. So a place that symmetry doesn't fix is usually taken from those bands, and is only rough.", "Coordinates of k are in the reciprocal axes of the conventional cell."], "values": {"band_gap_eV": 6.74, "gap_type": "indirect", "valence_top_at": "zone-boundary point k = (0.5, 0.5, −0.5)", "conduction_bottom_at": "near k = (0.36, 0, 0.05)", "least_direct_gap_eV": 6.84, "least_direct_gap_at": "Γ", "band_gap_with_spin_orbit_eV": 6.74}, "structure": {"cell": {"a": 13.381, "b": 6.762, "c": 5.705, "beta": 102.02}, "sites": [["C", "4i", 0.1715, 0, 0.0521], ["C", "4i", 0.2524, 0, 0.9018], ["C", "8j", 0.0464, 0.3187, 0.4435], ["H", "4i", 0.0947, 0, 0.9407], ["H", "4i", 0.327, 0, 0.5646], ["H", "4i", 0.367, 0, 0.2949], ["H", "8j", 0.0242, 0.3181, 0.2479], ["H", "8j", 0.095, 0.1914, 0.5044], ["H", "8j", 0.1812, 0.1301, 0.1677], ["O", "4i", 0.2244, 0, 0.6763], ["O", "4i", 0.3451, 0, 0.0092], ["N", "4i", 0.3923, 0, 0.4853]], "relaxed_in": "r²SCAN+rVV10", "starting_structure": "a measured one from the Crystallography Open Database"}, "ground_state": {"method": "r²SCAN+rVV10", "program": "dft", "energy_above_hull_meV_per_atom": 95, "band_gap_eV": 5.38, "magnetic_order": "none"}, "notes_on_the_results": {"notes": ["Spin–orbit coupling doesn't change the gap in r²SCAN on this structure, and so is taken not to change HSE06's.", "The remaining notes are on the crystal's structure and ground state.", "Its volume ends 6% smaller than in the measured structure from which it began. The calculation leaves out thermal and zero-point expansion."]}, "run_times": {"this_property": ["HSE06 single point with band energies (32 atoms, 30 k-points, bands at 6 k-points): 18 s on 16 vCPUs (Intel Xeon).", "r²SCAN single point (32 atoms, 48 k-points): 15 s on 4 vCPUs (Intel Xeon).", "r²SCAN single point (32 atoms, 189 k-points): 11 s on 16 vCPUs (Intel Xeon).", "r²SCAN single point with band energies, 4 runs (32 atoms, 48 k-points): from 3 s to 7 s (both of those: bands at 10 k-points) on 16 vCPUs, summing to 22 s.", "r²SCAN+SOC single point with band energies (32 atoms, 48 k-points, with a search for the band edges over many further k-points): 17 s on 16 vCPUs (Intel Xeon).", "Together these used 19 vCPU-minutes.", "Of these, the runs added for a study of the band edges with spin–orbit coupling (methods run: r²SCAN, r²SCAN+SOC) used 14 vCPU-minutes.", "A calculation may also rest on runs that weren't added for it."]}}